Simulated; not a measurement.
{"formula": "K2AgBi", "space_group": "Cmcm", "property": "refractive index and optical absorption", "method": {"name": "r²SCAN with spin–orbit coupling, by independent particles, with the shift that would give HSE06's gap without the coupling, and without excitons, local fields or phonons", "program": "dft", "known_error": "In our tests it missed 15 measured gaps of compounds of Tl, Pb or Bi by 0.4 eV on average, mostly too low, and eight refractive indices were 4% too high."}, "notes": ["Each transition is smeared by 0.1 eV, which limits how well an onset is placed.", "The remaining notes are on the crystal's structure and ground state.", "The gap in r²SCAN+rVV10 is typically 20 to 30% too narrow, by our tests.", "With spin–orbit coupling a gap in r²SCAN+rVV10 is usually too narrow, so it needn't be nearer the real one than the gap without."], "values": {"refractive_index_at_long_wavelengths": 2.91, "electronic_permittivity": 8.49, "refractive_index_at_589_nm": 3.73, "refractive_index_at_589_nm_by_polarisation": {"along a": 2.93, "along b": 4.49, "along c": 3.63}, "birefringence_at_long_wavelengths": 0.647, "birefringence_at_589_nm": 1.555, "abbe_number": null, "onset_of_direct_absorption_at_1_per_μm_eV": 1.48, "onset_above_band_gap_eV": 0.3, "onset_of_direct_absorption_at_10_per_μm_eV": 1.78, "direct_absorption_at_589_nm_per_μm": 31, "efficiency_of_an_ideal_solar_cell_0.5_μm_thick_by_direct_absorption_percent": 24.2}, "structure": {"cell": {"a": 10.543, "b": 8.387, "c": 6.286}, "sites": [["K", "8g", 0.1732, 0.3486, 0.25], ["Ag", "4a", 0, 0, 0], ["Bi", "4c", 0, 0.7271, 0.25]], "relaxed_in": "r²SCAN+rVV10", "starting_structure": "a measured one from the Crystallography Open Database"}, "ground_state": {"method": "r²SCAN+rVV10", "program": "dft", "energy_above_hull_meV_per_atom": 0, "magnetic_order": "none"}, "notes_on_the_results": {"notes": ["Every transition is moved up by 0.18 eV, which without the coupling would make the least direct gap 1.65 eV, as in HSE06. The coupling narrows r²SCAN's least direct gap by 0.23 eV, to 1.24 eV, which the shift makes 1.42 eV. It narrows r²SCAN's band gap by 0.19 eV, and the same change turns the 1.37 eV in HSE06 into 1.18 eV.", "Some polarisation reaches 1 per μm at 1.45 eV, and at 1.58 eV all of them do, a spread of 0.13 eV. By axis, it is first reached at 1.58 eV along a, 1.46 eV along b and 1.45 eV along c.", "Up to 8 eV, the mean ε₂, smoothed, has a peak of 14 at 2.7 eV.", "Light of 589 nm lies above the direct gap, so the index there is the real part of a complex one, which we haven't tested and which can change fast with the wavelength. The mean index doesn't rise from 656 nm to 486, where it is 4.19 and 3.31, so it has no Abbe number.", "Sunlight (AM1.5G) offers 41.0 mA/cm² above the band gap of 1.18 eV, of which a film 500 nm thick on a mirror, with no reflection at its front, absorbs 29.9 by direct transitions. With only the radiative loss of a perfect absorber with that gap, a film's efficiency would be 24.2%.", "Without the coupling, by the same functional and shift, absorption would reach 1 per μm at 1.83 eV, which is 0.46 eV above its band gap of 1.37 eV; at 589 nm the absorption would be 12 per μm and the index 4.44; a film's efficiency would be 19.1%.", "The remaining notes are on the crystal's structure and ground state.", "The crystal's relaxation began in space group C222_1 with 8 atoms in the primitive cell, and ended within 0.03 Å of the higher symmetry of space group Cmcm."]}, "run_times": {"this_property": ["r²SCAN single point, 2 runs (8 atoms): 7 s (36 k-points) and 12 s (144 k-points) on 4 vCPUs (AMD EPYC).", "r²SCAN single point with band energies, 2 runs (8 atoms, 36 k-points): 9 s (bands at 8 k-points) and 13 s (bands at 55 k-points) on 4 vCPUs (AMD EPYC).", "HSE06 single point with band energies (8 atoms, 75 k-points, bands at 4 k-points): 32 s on 16 vCPUs (AMD EPYC).", "r²SCAN+SOC single point with band energies (8 atoms, 36 k-points, with a search for the band edges over many further k-points): 14 s on 16 vCPUs (AMD EPYC).", "r²SCAN+SOC single point with independent-particle optics (8 atoms, 105 k-points, 2,835-point k-mesh for the optics, 96 empty bands): 13 min on 32 vCPUs (AMD EPYC).", "r²SCAN single point with independent-particle optics (8 atoms, 105 k-points, 2,835-point k-mesh for the optics, 48 empty bands): 2.4 min on 16 vCPUs (AMD EPYC).", "r²SCAN single point with independent-particle optics (8 atoms, 72 k-points, 48 empty bands): 2.6 min on 4 vCPUs (AMD EPYC).", "Together these used 7.9 vCPU-hours."]}}